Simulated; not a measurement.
{"formula": "Sc6Co2Sb", "space_group": "Immm", "property": "altermagnetism and spin splitting", "method": {"name": "r²SCAN", "program": "dft", "known_error": "Its classing of a given order agreed with a second analysis for all 137 antiferromagnets in our tests, so it is as sure as the calculated order and structure."}, "notes": ["The values leave out spin–orbit coupling.", "The remaining notes are on the crystal's structure and ground state.", "r²SCAN puts the magnetic metals Cr, Fe and Co too low in energy beside many of their compounds, so one that has been made can seem unstable, most of all where that element is among its competing phases."], "caution": "The crystal's structure or ground state is in some doubt; see the notes after the results.", "structure": {"cell": {"a": 8.881, "b": 8.889, "c": 9.216}, "sites": [["Sc", "8l", 0, 0.2838, 0.2352], ["Sc", "8m", 0.1901, 0, 0.1763], ["Sc", "8n", 0.2834, 0.3143, 0], ["Co", "4g", 0, 0.1551, 0], ["Co", "4i", 0, 0, 0.3816], ["Sb", "2b", 0, 0.5, 0.5], ["Sb", "2d", 0.5, 0, 0.5]], "relaxed_in": "r²SCAN", "starting_structure": "a calculated one from the Alexandria database"}, "values": {"is_altermagnet": false, "largest_spin_moment_within_a_sphere_μB": 0.55}, "ground_state": {"method": "r²SCAN", "program": "dft", "energy_above_hull_meV_per_atom": 46, "magnetic_order": "antiferromagnetic"}, "notes_on_the_results": {"notes": ["In the calculated order, spins are parallel out to 2.18 Å, and opposed in half of the Co2–Co2 pairs at 6.73 Å and in all at 7.03 Å. An element's sites are numbered as they come in the structure. The real crystal's pattern can be another.", "It isn't an altermagnet, since a translation takes one spin's atoms to the other's, which makes the two spins' bands the same at every k-point. None of the orders that were searched is one.", "The remaining notes are on the crystal's structure and ground state.", "DFT often gives a metal weak moments that the real one lacks, so this one's may not be real."]}}